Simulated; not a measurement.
{"formula": "Rb3La2CeO6", "space_group": "C2/m", "property": "relaxed structure and formation energy", "method": {"name": "r²SCAN+U (U = 1 eV on Ce)", "program": "dft", "known_error": "On oxides and halides of Ce and uranium in our tests, it missed measured formation enthalpies by 0.04 eV per atom on average."}, "notes": ["A learned potential took the relaxation's first steps, and DFT finished it. No distortion of lower symmetry was looked for, except any that an order of spins or orbitals brings, so the crystal may be unstable against one.", "The hull is built from a list of measured and predicted phases of these elements, in the same method. Most of those were relaxed by a learned potential and then loosely by DFT, which in a few left the potential's cell as it was.", "The energies of the metals with a U, and of O₂, F₂ and Cl₂, each have a shift that is fitted to measured formation enthalpies.", "A label such as Rb1 counts that element's sites, in the structure's order.", "The formation energy is relative to bcc Rb, double hcp La, Ce's fitted energy and O₂'s fitted energy.", "Our list of phases has no other structure of this formula, so none was compared.", "The electrons with a U may settle in several states, and this is the lowest that a search found in this cell. The moment on Ce is the spin alone, without the orbital moment, which opposes the spin and is usually larger.", "In our tests on UO₂, CeO₂ and CeF₃, the gap in r²SCAN+U was about 1 to 3 eV too narrow (against the measured gaps in Chen and Kaltsoyannis, J. Phys. Chem. C 126, 11426, 2022; Lukens et al., Chemical Science, 2023; and Itoh et al., Journal of Luminescence, 2009).", "r²SCAN+U can choose the wrong magnetic order, or give one to a crystal that really has none."], "caution": "Some of these results are doubtful; see the notes after them.", "values": {"formation_energy_eV_per_atom": -2.913, "energy_above_hull_meV_per_atom": 0, "band_gap_eV": 1.01, "gap_is_direct": true, "least_direct_gap_eV": 1.01, "density_g_per_cm3": 5.45, "volume_Å3_per_atom": 19.57, "magnetic_order": "ferromagnetic", "kind_of_order_is_decided_in_this_method": false, "net_moment_μB_per_formula_unit": 1.0, "dimensions_of_bonding": 3, "is_polar": false, "nearest_neighbours_Å": {"Ce–O": 2.44, "La–O": 2.46, "Rb–O": 2.97}, "neighbours": {"Rb1": "6 O (4 at 2.98 and 2 at 3.00 Å) [RbO₆ octahedron, angles 76 to 104°]", "Rb2": "6 O (2 at 2.97, 2 at 2.98 and 2 at 3.01 Å) [RbO₆ octahedron, angles 76 to 103°]", "La": "6 O at 2.46 Å [LaO₆ octahedron, angles 81 to 99°]", "Ce": "6 O at 2.44 Å [CeO₆ octahedron, angles 82 to 98°]", "O1": "1 Ce at 2.44 Å, 2 La at 2.46 Å and 3 Rb (2 at 2.97 and 1 at 3.00 Å)", "O2": "1 Ce at 2.44 Å, 2 La at 2.46 Å and 3 Rb (2 at 2.98 and 1 at 3.01 Å)"}, "shortest_distances_of_other_pairs_Å": {"Rb–Rb": 3.7, "La–La": 3.72, "La–Ce": 3.72, "Rb–Ce": 3.9, "Rb–La": 3.91}, "lowest_mixture_of_other_formulas": [{"formula": "RbLaO2", "space_group": "R-3m", "share_of_atoms": 0.667, "formation_energy_eV_per_atom": -2.901, "structure_is_from": "the Materials Project"}, {"formula": "RbCeO2", "space_group": "R-3m", "share_of_atoms": 0.333, "formation_energy_eV_per_atom": -2.936, "structure_is_by_analogy": true}], "energy_above_that_mixture_meV_per_atom": 0}, "structure": {"cell": {"a": 6.442, "b": 11.158, "c": 6.877, "beta": 108.19}, "sites": [["Rb", "2a", 0, 0, 0], ["Rb", "4g", 0, 0.3341, 0], ["La", "4h", 0, 0.1667, 0.5], ["Ce", "2d", 0, 0.5, 0.5], ["O", "4i", 0.2307, 0, 0.682], ["O", "8j", 0.2256, 0.3351, 0.6821]], "relaxed_in": "r²SCAN+U (U = 1 eV on Ce)", "before_relaxation": {"source": "a calculated one from the Alexandria database", "space_group": "C2/m", "cell": {"a": 6.459, "b": 11.187, "c": 6.935, "beta": 108.09}, "sites": [["Rb", "2a", 0, 0, 0], ["Rb", "4g", 0, 0.3343, 0], ["La", "4h", 0, 0.1667, 0.5], ["Ce", "2d", 0, 0.5, 0.5], ["O", "4i", 0.2329, 0, 0.6791], ["O", "8j", 0.2231, 0.3366, 0.6792]]}}, "notes_on_the_results": {"notes": ["The lowest orders that were compared lie within 1 meV per magnetic atom of each other, so in this method the crystal would order only below about 10 K, if at all, unless other pairs of spins couple more strongly.", "Through its 6 O, La shares edges with 3 La and 3 Ce. Through its 6 O, Ce shares edges with 6 La. That count leaves out Rb.", "The magnetic order is undecided, since the lowest states are too close to rank with confidence.", "Occupations of the f shells' natural orbitals, out of 1 for each spin, with U = 1 eV on Ce: Ce, majority 0.98, 0.05, 0.03 × 2, 0.01 × 3 and minority 0.04, 0.02 × 2, 0.01 × 3, 0.00.", "The band gap is direct, at the zone-boundary point k = (0, 1, 0). Both edges of the gap belong to the majority spin. The valence bands are as high at Γ, to within 0.01 eV. Here k is in the reciprocal axes of the conventional cell."]}, "run_times": {"relaxation_and_ground_state": ["The learned potential PET-MAD, first guess at the structure, which DFT may not use (12 atoms): 12 s on 4 vCPUs (AMD EPYC).", "r²SCAN+U single point, 11 runs: from 7 s (12 atoms, 3×3×3 k-mesh, spin-polarised, light settings) to 62 s (12 atoms, 36 k-points, spin-polarised) on 4 vCPUs, summing to 5.6 min.", "r²SCAN+U single point, 5 runs (spin-polarised): from 16 s (24 atoms, 24 k-points, light settings) to 59 s (24 atoms, 96 k-points) on 16 vCPUs, summing to 2.2 min.", "r²SCAN+U search for the lowest filling of the orbitals, 2 runs (12 atoms, 18 k-points, spin-polarised, light settings): 13 to 22 s each on 4 vCPUs.", "r²SCAN+U relaxation (12 atoms, 100 k-points, spin-polarised, 7 steps): 2.1 min on 16 vCPUs (Intel Xeon).", "r²SCAN+U single point with band energies, 3 runs (12 atoms, 192 k-points, spin-polarised): from 18 s (bands at 30 k-points) to 42 s (bands at 97 k-points) on 16 vCPUs, summing to 87 s.", "Together these used 2.0 vCPU-hours."]}}